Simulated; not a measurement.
{"formula": "YSiO2N", "space_group": "Cmcm", "property": "Bader charges", "method": {"name": "r²SCAN, with Bader's analysis of the density", "program": "our DFT code", "known_error": "In our tests on over 100 crystals, our DFT code's and VASP's mean charges of an element differed by 0.01 e in the median, and by about 0.3 e at most, in perchlorates, where our DFT code's match a calculation with all the electrons."}, "notes": ["A Bader charge is not an oxidation state: in a salt it's usually smaller, and in an alloy it also counts how the atoms share the space.", "Our own script averages the atoms' charges, and gives any maximum of the density on a bond between two like atoms of a non-metal or metalloid to those atoms.", "The remaining notes are on the crystal's structure and ground state.", "The gap in r²SCAN is typically 20 to 30% too narrow, by our tests."], "structure": {"cell": {"a": 12.176, "b": 6.983, "c": 9.139}, "sites": [["Y", "4a", 0, 0, 0], ["Y", "8e", 0.3253, 0, 0], ["Si", "4c", 0, 0.4146, 0.25], ["Si", "8g", 0.1228, 0.7866, 0.25], ["O", "8f", 0, 0.3027, 0.0913], ["O", "16h", 0.1801, 0.155, 0.5945], ["N", "4c", 0, 0.9009, 0.25], ["N", "8g", 0.1186, 0.5437, 0.25]], "relaxed_in": "r²SCAN", "starting_structure": "a calculated one from the Open Quantum Materials Database"}, "values": {"mean_charges_e": {"Y": 2.27, "Si": 3.26, "O": -1.61, "N": -2.31}, "mean_basin_volumes_Å3": {"Y": 12.8, "Si": 2.9, "O": 16.1, "N": 16.6}}, "ground_state": {"method": "r²SCAN", "program": "our DFT code", "energy_above_hull_meV_per_atom": 3, "magnetic_order": "none"}, "run_times": {"this_property": ["Our DFT code, r²SCAN single point with Bader charges (30 atoms, 96 k-points): 17 s on 16 vCPUs (AMD EPYC)."]}}